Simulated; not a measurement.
{"formula": "C18H10N4O4Zn", "space_group": "P-1", "property": "surface energy and band edges", "of": {"face": "(0 1 -1)", "termination": "H (out of OH), with H (out of ZnCH) at 0.39 Å, C at 0.57 Å, C at 0.79 Å, H at 0.96 Å, half a plane of C at 1.11 Å, N at 1.48 Å, ZnC (out of ZnCH) at 1.85 Å, C at 2.00 Å, O (out of OH) at 2.15 Å and N at 2.31 Å beneath it as cut"}, "method": {"name": "r²SCAN+rVV10 on a slab, with HSE06 for the band edges that are marked so", "program": "dft", "known_error": "In our tests on ten faces, ionisation energies were on average 0.4 eV off in HSE06 and 0.8 in r²SCAN, and up to 1.1 and 1.7 too low (MgO), and seven faces' affinities 0.3 and 0.4 eV off on average, and up to 0.9 and 1.2; the surface energy is untested."}, "notes": ["The band edges are the crystal's own, and leave out the face's states in the gap.", "Layers, chains or molecules can stay where the learned potential left them, with forces under the limit, so the outer atoms' moves are unsure.", "The cut isn't flat, but goes round some atoms.", "The cut breaks 2.1 Zn–O (1.97 Å) bonds per nm², for the two new faces together.", "The slab is bare and stoichiometric. A learned potential (PET-OMat) chose its cut and starting positions, from which r²SCAN+rVV10 relaxed it, with its middle held. A reconstruction may have been missed.", "The remaining notes are on the crystal's structure and ground state.", "The gap in r²SCAN+rVV10 is typically 20 to 30% too narrow, by our tests."], "values": {"surface_energy_J_per_m2": 0.32, "ionisation_energy_eV": 5.81, "electron_affinity_eV": 3.25, "ionisation_energy_hse06_eV": 6.53, "electron_affinity_hse06_eV": 2.86, "gap_at_face_eV": 1.89, "filled_surface_states_above_valence_top_eV": 0.35, "empty_surface_states_below_conduction_bottom_eV": 0.31, "tensile_surface_stress_averaged_over_directions_N_per_m": 0.1, "outer_atoms_move_out_from_slab_middle_A": {"H": -0.06}}, "structure": {"cell": {"a": 6.723, "b": 8.158, "c": 14.003, "alpha": 103.33, "beta": 97.67, "gamma": 95.42}, "sites": [["Zn", "2i", 0.1216, 0.5028, 0.403], ["C", "2i", 0.0048, 0.5962, 0.8065], ["C", "2i", 0.024, 0.0834, 0.518], ["C", "2i", 0.0232, 0.2022, 0.4525], ["C", "2i", 0.0392, 0.7175, 0.9868], ["C", "2i", 0.0765, 0.8294, 0.1533], ["C", "2i", 0.099, 0.0929, 0.8607], ["C", "2i", 0.1125, 0.6175, 0.9023], ["C", "2i", 0.1382, 0.2053, 0.0273], ["C", "2i", 0.1786, 0.327, 0.2078], ["C", "2i", 0.2371, 0.4351, 0.736], ["C", "2i", 0.2486, 0.2268, 0.1265], ["C", "2i", 0.2879, 0.5391, 0.9124], ["C", "2i", 0.3504, 0.4461, 0.829], ["C", "2i", 0.3901, 0.7866, 0.4066], ["C", "2i", 0.4222, 0.1492, 0.1462], ["C", "2i", 0.4391, 0.2813, 0.3193], ["C", "2i", 0.4835, 0.8236, 0.7569], ["C", "2i", 0.506, 0.9566, 0.4541], ["O", "2i", 0.0405, 0.8458, 0.6373], ["O", "2i", 0.0969, 0.3593, 0.4978], ["O", "2i", 0.3113, 0.7065, 0.4649], ["O", "2i", 0.3713, 0.733, 0.3151], ["N", "2i", 0.0687, 0.5067, 0.7251], ["N", "2i", 0.1453, 0.7352, 0.0778], ["N", "2i", 0.2062, 0.1094, 0.9495], ["N", "2i", 0.2746, 0.3539, 0.3017], ["H", "2i", 0.0651, 0.1353, 0.5976], ["H", "2i", 0.1483, 0.0153, 0.7966], ["H", "2i", 0.162, 0.8437, 0.2269], ["H", "2i", 0.2849, 0.3684, 0.6684], ["H", "2i", 0.3702, 0.5558, 0.9866], ["H", "2i", 0.3485, 0.8784, 0.7371], ["H", "2i", 0.4035, -0.0118, 0.5919], ["H", "2i", 0.4795, 0.0691, 0.0856], ["H", "2i", 0.4854, 0.3832, 0.8323], ["H", "2i", 0.5119, 0.3054, 0.3962]], "relaxed_in": "r²SCAN+rVV10", "starting_structure": "a measured one from the Crystallography Open Database", "slab": {"atoms": 222, "thickness_A": 23.0, "surface_cell": {"a": 6.72, "b": 14.82, "gamma": 106.0}}}, "ground_state": {"method": "r²SCAN+rVV10", "program": "dft", "energy_above_hull_meV_per_atom": 223, "magnetic_order": "none"}, "notes_on_the_results": {"notes": ["Another cut of this face gives 0.21 J/m².", "The remaining notes are on the crystal's structure and ground state.", "Its volume ends 8% smaller than in the measured structure from which it began. The calculation leaves out thermal and zero-point expansion."]}, "run_times": {"this_property": ["The learned potential PET-OMat, first guess at the structure, which DFT may not use (74 atoms): 39 s on 4 vCPUs (AMD EPYC).", "The learned potential PET-OMat, screening and relaxations of candidate slabs, 8 runs: from 9 s (at most 128 atoms) to 14 min (at most 200 atoms, 8 faces) on 16 vCPUs, summing to 46 min.", "r²SCAN+rVV10 relaxation in a fixed cell, 5 runs (6 k-points, cell with vacuum): from 2.7 min (148 atoms, 18 steps) to 4.4 min (222 atoms, 19 steps) on 16 vCPUs (AMD EPYC), summing to 17 min.", "r²SCAN+rVV10 single point, 17 runs: from 10 s (74 atoms, 24 k-points) to 8.8 min (222 atoms, 28 k-points, cell with vacuum) on 16 vCPUs (AMD EPYC), summing to 31 min.", "r²SCAN+rVV10 single point with band energies, 4 runs: from 9 s (74 atoms, 12 k-points, bands at 1 k-point) to 2.3 min (222 atoms, 6 k-points, bands at 17 k-points, cell with vacuum) on 16 vCPUs (AMD EPYC), summing to 4.5 min.", "HSE06 single point with band energies (74 atoms, 12 k-points, bands at 4 k-points): 36 s on 32 vCPUs (AMD EPYC).", "HSE06 single point, 2 runs (148 atoms, 2 k-points, cell with vacuum): 72 to 95 s each on 16 vCPUs (AMD EPYC).", "Together these used 27 vCPU-hours.", "These runs were for 5 cuts of its faces together."]}}